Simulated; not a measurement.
{"formula": "RbRuS2", "space_group": "C2/c", "property": "effective masses", "method": {"name": "r²SCAN+rVV10 without spin–orbit coupling or phonons, as the bare bands' conductivity masses, averaged over each edge's carriers at 300 K", "program": "The DFT code and BoltzTraP2 26.3.1", "known_error": "We have no test on magnets, whose masses depend strongly on the functional."}, "notes": ["A carrier's mass is the harmonic mean over directions.", "The distance to the next band is the least at one k-point, among the states within 0.1 eV of the edge.", "The moments are held in their order, which a real crystal may have lost at 300 K. Another order, even of nearly the same energy, can halve or double a heavy mass.", "Coordinates of k are in the reciprocal axes of the conventional cell.", "The remaining notes are on the crystal's structure and ground state.", "r²SCAN+rVV10 can choose the wrong magnetic order, or give one to a crystal that really has none."], "caution": "Some of these results are doubtful; see the notes after them.", "values": {"electron_mass_mₑ": 2.8, "electron_masses_by_direction_mₑ": {"at 4° from a": 1.4, "along b": 5.1, "at 4° from the normal to the ab plane": 6.4}, "electron_density_of_states_mass_mₑ": 8.9, "effective_density_of_conduction_states_at_300_K_per_cm3": 6.7e+20, "conduction_bottom_at": "near k = (0.1, 0.58, −0.28)", "distance_to_the_next_conduction_band_of_its_spin_eV": 0.54, "hole_mass_mₑ": 1.5, "hole_masses_by_direction_mₑ": {"at 11° from the normal to the bc plane": 0.92, "at 11° from c": 2.0, "along b": 2.5}, "hole_density_of_states_mass_mₑ": 2.6, "effective_density_of_valence_states_at_300_K_per_cm3": 1e+20, "valence_top_at": "near k = (0.27, 0.01, −0.54)", "distance_to_the_next_valence_band_of_its_spin_eV": 0.27}, "structure": {"cell": {"a": 7.17, "b": 11.368, "c": 5.425, "beta": 112.38}, "sites": [["Rb", "4e", 0, 0.1423, 0.25], ["Ru", "4e", 0, 0.5001, 0.25], ["S", "8f", 0.1949, 0.3894, 0.0991]], "relaxed_in": "r²SCAN+rVV10", "starting_structure": "a calculated one, made by putting other elements into a structure from the Materials Project or the Crystallography Open Database and relaxing it with the learned potential PET-OMat"}, "ground_state": {"method": "r²SCAN+rVV10", "program": "dft", "energy_above_hull_meV_per_atom": 94, "magnetic_order": "antiferromagnetic"}, "notes_on_the_results": {"notes": ["HSE06 puts the conduction bottom near k = (0, 0.63, 0), so the electrons' masses may differ from these.", "The gap of these bands, 0.16 eV, is well under HSE06's, 0.97, but HSE06 can overstate the gaps of such compounds, so either may be the nearer.", "The real crystal may be a metal, without these band edges.", "The remaining notes are on the crystal's structure and ground state.", "Calculated moments can open a gap as narrow as this crystal's in one that is really a metal, as r²SCAN's do in TaSe₂, though a real gap may also be wider.", "The ground state leaves out spin–orbit coupling, which is strong on Ru, and can change or remove the moments, and with them the order and any gap."]}, "run_times": {"this_property": ["r²SCAN+rVV10 single point with band energies, 6 runs (8 atoms, 192 k-points, spin-polarised): from 15 s (bands at 2 k-points) to 49 s (bands at 320 k-points) on 16 vCPUs (Intel Xeon), summing to 3.3 min.", "BoltzTraP2, band interpolation and Boltzmann transport (8 atoms, 8 bands, 564 irreducible k-points): 14 s on 4 vCPUs (Intel Xeon).", "Together these used 53 vCPU-minutes."]}}